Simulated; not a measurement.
{"series": "Guests making the same hops into vacancies of amorphous TaB₂, in which only the guest changes", "guest": "Mo", "host": "amorphous TaB₂", "what": "One Mo atom on a site of Ta, hopping into a vacancy of that site's element beside it. A real glass needn't diffuse by vacancies, which can close up, above all when it's warm.", "method": "Plane-wave PAW DFT in our DFT code, in neutral cells at the host's own lattice, with a Gaussian smearing of 0.1 eV and no vibrational terms. r²SCAN relaxed the atoms to about 0.025 eV/Å, and ran climbing-image elastic bands to 0.06, at the one k-point (¼, ¼, ¼) and without the program's default test that a top has only one unstable direction. Its energies are single points with a search for lower electronic states, on a shifted 2×2×2 mesh, with a smooth cutoff centred on 510 eV, and are extrapolated to no smearing. PBEsol and RPBE have the same structures, scaled to the host's volume in that functional, with no relaxation or search of their own, so a very low barrier can come out negative. They start from r²SCAN's state, or for a foreign guest from V to Ni afresh, with a moment on it.", "search": "The learned potential PET-MAD-S 1.6 tried 24 random vacancies, each with up to three of its nearest like atoms. 24 stayed open at both ends of a hop with a barrier, and each took its easiest such hop. r²SCAN ran 12 of them for the host's own atom, and these are among those that it confirmed. So they aren't a fair sample of all its sites, and probably favour that atom over a guest. A guest starts from that atom's band. The potential also relaxed three bowed paths for it, and r²SCAN ran the lowest that went another way, if that was about as low. Other neighbours' hops, and the vacancy's way back round the guest, weren't tried.", "definitions": "The substitution energy is that of exchanging a host atom for the guest, with both elements as reservoirs. It and the binding count from any lower state to which the host relaxed once its atom was put back (host_settled_by_eV). A vacancy's formation energy is against its own element too. The binding is positive where the guest makes the vacancy cheaper to form. The barrier is the path's top over its start. The activation over the host's own atom is the guest's barrier, less that atom's on the same hop and less the binding. An element's reference is its crystal, relaxed in each functional: body-centred cubic Mo; body-centred cubic Ta. A rate is (kT/h) exp(−barrier/kT), with that prefactor assumed, for a guest that is already at the start. It ignores the hop back, and so is no rate of diffusion. Neighbours lie within 0.45 Å of the sum of the two covalent radii. Charges and volumes are Bader's, and are null where the program warned of unstable basins at or beside the guest, and for Be, whose charges proved erratic. Moments are Hirshfeld's, and in a host that is otherwise no magnet a small one on the cell alone may be an artefact. atoms_near lists those within 3.6 Å of the guest, by their x, y and z from it in Å. band is at the one k-point, and gives each image's distance of the guest from its start in Å, and its energy in eV. Of the other bands, an unfinished one was usually stopped as too high, so its top is no saddle, and one to no well ends under 0.05 eV below its top. band's_warnings are the program's own codes. estimated_change_at_a_relaxed_volume_eV comes from the pressures and the bulk modulus, and isn't included in any value.", "lab_check": "This sort of host hasn't been checked. In metallic glasses, changes between guests in the main method's mean activation over the host's own atom missed those in measured activation energies of diffusion by 105% of their size.", "known_errors": "Sites differ, and one guest's barriers in one host scatter by a median 60% of their mean. A missed path leaves a barrier too high. Twice as many bowed paths from another seed moved 48 barriers by a mean of 0.000 eV (0.0% of their mean size). Going from the one k-point to the mesh moved 1309 barriers of voids and vacancies by a mean of 0.05 eV (5% of their mean size), and a 3×3×3 mesh then moved 16 voids' barriers by a mean of 0.02 eV (1% of their mean size). VASP's r²SCAN, on the same structures, differed from 23 barriers by a mean of 0.005 eV (0.5% of their mean size). The test of a top's order left 13 voids' barriers unchanged, 12 of them in metallic glasses. Three more, in trial cells of nitrides, gave no comparison, as the repeat found a lower start. No larger cell was tried.", "the_host": {"cells": "3 periodic cells with no surface, chosen from four or five for a low energy and no strong Bragg peak, though so small a cell can be partly ordered or demixed. Learned potentials quenched them from the melt (NEP89, under 1 GPa, at about 40 K/ps). The learned PET-MAD-S 1.6 annealed each briefly and kept whichever of 520 or more local disturbances, swaps of unlike atoms among them, lowered it, and r²SCAN relaxed it to about zero stress. Such a glass can still settle further, and a deposited film can be more porous, less pure or crystalline.", "atoms_in_a_cell": {"B": 80, "Ta": 40}, "in_r²SCAN_without_spin": {"density_g_cm3": 11.28, "one_cell's_rough_bulk_modulus_GPa": 250, "states_at_the_Fermi_level_per_eV_and_atom": 0.24, "mean_Bader_charges_e": {"B": -0.72, "Ta": 1.44}}}, "over_the_hops": {"on_Ta_sites": {"substitution_energy_eV": {"count": 4, "mean": {"r²SCAN": 0.76, "PBEsol": 0.7, "RPBE": 0.66}, "r²SCAN's_range": [0.4, 0.92], "r²SCAN's_standard_error": 0.12, "methods'_agreement_beyond_0.05_eV": {"on_each_member's_sign": {"agree": 4, "disagree": 0}, "on_each_pair's_order": {"agree": 4, "disagree": 0, "too_close_to_tell": 2}}}, "binding_to_the_vacancy_eV": {"count": 4, "mean": {"r²SCAN": -0.05, "PBEsol": -0.04, "RPBE": -0.06}, "r²SCAN's_range": [-0.22, 0.13], "r²SCAN's_standard_error": 0.09, "methods'_agreement_beyond_0.05_eV": {"on_each_member's_sign": {"agree": 4, "disagree": 0}, "on_each_pair's_order": {"agree": 4, "disagree": 0, "too_close_to_tell": 2}}}, "barrier_eV": {"count": 4, "mean": {"r²SCAN": 1.6, "PBEsol": 1.67, "RPBE": 1.54}, "r²SCAN's_range": [1.38, 1.99], "r²SCAN's_standard_error": 0.13, "methods'_agreement_beyond_0.05_eV": {"on_each_member's_sign": {"agree": 4, "disagree": 0}, "on_each_pair's_order": {"agree": 5, "disagree": 0, "too_close_to_tell": 1}}}, "activation_over_the_host's_own_atom_eV": {"count": 4, "mean": {"r²SCAN": -0.24, "PBEsol": -0.26, "RPBE": -0.23}, "r²SCAN's_range": [-0.7, 0.52], "r²SCAN's_standard_error": 0.26, "methods'_agreement_beyond_0.05_eV": {"on_each_member's_sign": {"agree": 4, "disagree": 0}, "on_each_pair's_order": {"agree": 6, "disagree": 0}}}}}, "hops": [{"hop": 1, "cell": 1, "between_sites_of": "Ta", "barrier_eV": {"r²SCAN": 1.53, "PBEsol": 1.77, "RPBE": 1.49}, "end_over_start_eV": {"r²SCAN": 0.04, "PBEsol": 0.24, "RPBE": 0.06}, "substitution_energy_eV": {"r²SCAN": 0.92, "PBEsol": 0.86, "RPBE": 0.81}, "binding_to_the_vacancy_eV": {"r²SCAN": 0.07, "PBEsol": 0.07, "RPBE": 0.05}, "activation_over_the_host's_own_atom_eV": {"r²SCAN": -0.44, "PBEsol": -0.46, "RPBE": -0.42}, "barrier_of_the_host's_own_atom_eV": {"r²SCAN": 1.9, "PBEsol": 2.16, "RPBE": 1.85}, "vacancy's_formation_energy_with_no_guest_eV": {"r²SCAN": 2.58, "PBEsol": 2.84, "RPBE": 2.42}, "log10_of_the_hop's_rate_per_s": {"100 °C": {"r²SCAN": -7.8, "PBEsol": -11.0, "RPBE": -7.2, "spread": 3.8}, "400 °C": {"r²SCAN": 1.7, "PBEsol": -0.1, "RPBE": 2.0, "spread": 2.1}}, "in_r²SCAN": {"with_no_vacancy": {"distance_from_the_site_Å": 0.1, "neighbours": {"B": {"count": 8, "shortest_Å": 2.23, "mean_Å": 2.48}, "Ta": {"count": 8, "shortest_Å": 2.94, "mean_Å": 3.11}}, "charge_e": 0.72, "volume_Å³": 14.2, "moment_μB": 0.0}, "at_the_start": {"neighbours": {"B": {"count": 8, "shortest_Å": 2.22, "mean_Å": 2.46}, "Ta": {"count": 7, "shortest_Å": 2.95, "mean_Å": 3.12}}, "charge_e": 0.79, "volume_Å³": 14.5, "moment_μB": 0.0, "atoms_near": "B 1.76 -1.35 0.11; B 1.13 2.03 0.20; B 1.08 -1.23 1.69; B -0.61 -1.40 1.94; B -1.53 -1.87 0.59; B 1.04 -1.80 -1.39; B -0.38 2.29 1.06; B -0.05 0.69 -2.67; B -2.03 1.98 0.55; Ta -0.67 2.55 -1.33; B 0.90 -0.73 -2.71; Ta -1.17 -1.88 -1.97; Ta 2.74 0.52 1.02; Ta 0.18 0.62 2.93; Ta 2.06 1.45 -1.81; B -2.83 -1.22 -0.39; Ta -2.92 0.73 -1.56; Ta 0.35 -3.39 0.69"}, "at_the_top": {"neighbours": {"B": {"count": 8, "shortest_Å": 2.18, "mean_Å": 2.46}, "Ta": {"count": 4, "shortest_Å": 2.77, "mean_Å": 2.96}}, "charge_e": 0.72, "volume_Å³": 15.7, "moment_μB": 0.3, "cell's_moment_μB": 0.3, "moment's_size_in_each_method_μB": {"r²SCAN": 0.3, "PBEsol": 0.0, "RPBE": 0.0}, "atoms_near": "B -1.00 1.94 0.08; B -0.56 -2.25 0.18; B 0.68 2.18 0.53; B 0.37 -1.77 1.51; B -1.73 -1.48 -0.79; B 1.96 1.47 -0.33; Ta 1.18 0.21 2.50; B -2.55 1.09 0.14; B 2.03 -1.55 1.12; Ta -1.92 0.39 -2.12; Ta 0.33 2.17 -1.89; B 2.69 -1.74 -0.40; Ta -0.12 -2.19 -2.45; B -2.30 -2.43 0.52; B 0.99 0.33 -3.24; B -0.35 -1.53 3.08; B -2.24 2.50 -0.92"}, "moving_most_across_the_top": "the guest", "at_the_end": {"neighbours": {"B": {"count": 9, "shortest_Å": 2.25, "mean_Å": 2.34}, "Ta": {"count": 6, "shortest_Å": 3.01, "mean_Å": 3.19}}, "charge_e": 0.94, "volume_Å³": 13.9, "moment_μB": 0.0}, "jump_Å": 3.01, "neighbours_left_behind": 11, "other_atoms_that_moved_over_1_Å": [], "band": [[0.0, 0.0], [0.6, 0.61], [1.2, 1.41], [1.6, 1.16], [1.8, 1.24], [2.1, 1.23], [2.6, 0.51], [3.0, -0.11]], "moved_with_spin": false, "rise_in_the_cell's_pressure_from_start_to_top_GPa": 1.35, "estimated_change_at_a_relaxed_volume_eV": {"barrier": 0.05}}}, {"hop": 2, "cell": 1, "between_sites_of": "Ta", "barrier_eV": {"r²SCAN": 1.52, "PBEsol": 1.48, "RPBE": 1.47}, "end_over_start_eV": {"r²SCAN": -0.17, "PBEsol": -0.17, "RPBE": -0.13}, "substitution_energy_eV": {"r²SCAN": 0.86, "PBEsol": 0.83, "RPBE": 0.77}, "binding_to_the_vacancy_eV": {"r²SCAN": -0.18, "PBEsol": -0.16, "RPBE": -0.16}, "activation_over_the_host's_own_atom_eV": {"r²SCAN": -0.7, "PBEsol": -0.85, "RPBE": -0.69}, "barrier_of_the_host's_own_atom_eV": {"r²SCAN": 2.4, "PBEsol": 2.49, "RPBE": 2.32}, "vacancy's_formation_energy_with_no_guest_eV": {"r²SCAN": 2.21, "PBEsol": 2.64, "RPBE": 2.1}, "log10_of_the_hop's_rate_per_s": {"100 °C": {"r²SCAN": -7.6, "PBEsol": -7.1, "RPBE": -7.0, "spread": 0.6}, "400 °C": {"r²SCAN": 1.8, "PBEsol": 2.0, "RPBE": 2.1, "spread": 0.3}}, "in_r²SCAN": {"with_no_vacancy": {"distance_from_the_site_Å": 0.2, "neighbours": {"B": {"count": 10, "shortest_Å": 2.2, "mean_Å": 2.39}, "Ta": {"count": 6, "shortest_Å": 2.96, "mean_Å": 3.1}}, "charge_e": 0.91, "volume_Å³": 12.8, "moment_μB": 0.0}, "at_the_start": {"neighbours": {"B": {"count": 10, "shortest_Å": 2.19, "mean_Å": 2.4}, "Ta": {"count": 5, "shortest_Å": 2.97, "mean_Å": 3.14}}, "charge_e": 0.98, "volume_Å³": 13.2, "moment_μB": 0.0, "atoms_near": "B 0.77 1.93 0.70; B 1.20 -1.57 -0.95; B -0.09 2.20 -0.65; B 0.60 1.01 2.04; B 0.58 1.23 -1.93; B -0.42 -2.20 -0.81; B 1.85 0.03 -1.60; B 0.07 -0.45 2.54; B -2.58 0.25 0.23; B 2.15 0.95 1.16; B -2.40 -0.84 1.53; Ta -1.94 1.51 -1.67; Ta -0.09 -0.81 -2.87; B -1.08 -1.74 2.17; Ta 0.97 -2.50 1.52; Ta 3.14 -0.93 0.19; Ta -2.55 -1.58 -1.58; B -1.68 -0.39 2.99; B 0.44 3.52 0.21"}, "at_the_top": {"neighbours": {"B": {"count": 9, "shortest_Å": 2.1, "mean_Å": 2.29}, "Ta": {"count": 5, "shortest_Å": 2.91, "mean_Å": 3.3}}, "charge_e": 0.97, "volume_Å³": 13.5, "moment_μB": 0.0, "atoms_near": "B -2.02 -0.10 -0.57; B 1.79 0.47 1.17; B -1.58 -1.42 0.64; B 1.13 -0.97 1.70; B -1.56 1.66 -0.07; B 1.87 1.31 -0.23; B -0.71 -0.88 2.06; B 0.97 1.58 -1.53; B -0.09 -2.20 1.23; Ta -1.00 1.09 -2.51; Ta 0.31 0.94 2.93; B -1.17 2.37 1.70; B 0.57 -2.63 -1.67; Ta -2.62 0.45 1.98; B 3.29 0.54 0.30; B 1.62 0.75 -2.87; B 2.17 -1.93 -1.76; B 1.50 2.98 -0.71; Ta 1.95 -2.95 0.58"}, "moving_most_across_the_top": "the guest", "at_the_end": {"neighbours": {"B": {"count": 10, "shortest_Å": 2.28, "mean_Å": 2.42}, "Ta": {"count": 7, "shortest_Å": 2.95, "mean_Å": 3.13}}, "charge_e": 0.93, "volume_Å³": 13.3, "moment_μB": 0.0}, "jump_Å": 2.92, "neighbours_left_behind": 10, "other_atoms_that_moved_over_1_Å": [], "band": [[0.0, 0.0], [0.5, 0.44], [0.9, 1.0], [1.4, 1.48], [2.0, 0.96], [2.2, 0.87], [2.6, 0.37], [2.9, -0.04]], "moved_with_spin": false, "rise_in_the_cell's_pressure_from_start_to_top_GPa": 0.2, "estimated_change_at_a_relaxed_volume_eV": {"barrier": 0.01}}}, {"hop": 3, "cell": 2, "between_sites_of": "Ta", "barrier_eV": {"r²SCAN": 1.99, "PBEsol": 2.08, "RPBE": 1.92}, "end_over_start_eV": {"r²SCAN": -0.15, "PBEsol": -0.19, "RPBE": -0.13}, "substitution_energy_eV": {"r²SCAN": 0.87, "PBEsol": 0.8, "RPBE": 0.76}, "binding_to_the_vacancy_eV": {"r²SCAN": 0.13, "PBEsol": 0.11, "RPBE": 0.11}, "activation_over_the_host's_own_atom_eV": {"r²SCAN": -0.34, "PBEsol": -0.3, "RPBE": -0.34}, "barrier_of_the_host's_own_atom_eV": {"r²SCAN": 2.2, "PBEsol": 2.27, "RPBE": 2.14}, "vacancy's_formation_energy_with_no_guest_eV": {"r²SCAN": 2.17, "PBEsol": 2.62, "RPBE": 2.06}, "log10_of_the_hop's_rate_per_s": {"100 °C": {"r²SCAN": -13.9, "PBEsol": -15.2, "RPBE": -13.0, "spread": 2.2}, "400 °C": {"r²SCAN": -1.7, "PBEsol": -2.4, "RPBE": -1.2, "spread": 1.2}}, "in_r²SCAN": {"with_no_vacancy": {"distance_from_the_site_Å": 0.1, "neighbours": {"B": {"count": 9, "shortest_Å": 2.13, "mean_Å": 2.39}, "Ta": {"count": 7, "shortest_Å": 2.87, "mean_Å": 3.15}}, "charge_e": 0.82, "volume_Å³": 13.1, "moment_μB": 0.0}, "at_the_start": {"neighbours": {"B": {"count": 9, "shortest_Å": 2.11, "mean_Å": 2.37}, "Ta": {"count": 7, "shortest_Å": 2.95, "mean_Å": 3.26}}, "charge_e": 0.9, "volume_Å³": 13.6, "moment_μB": 0.0, "atoms_near": "B -0.25 0.92 1.88; B -1.64 -0.43 -1.53; B 1.47 1.21 1.34; B -0.93 -0.81 1.99; B -0.04 -2.06 1.16; B 2.03 -0.09 -1.23; B 2.37 0.02 0.49; B 1.07 1.30 -1.87; B -1.37 1.92 0.98; Ta 0.49 -0.93 -2.75; B 0.40 2.76 -0.99; Ta -2.13 -2.12 0.26; Ta 1.55 -0.80 2.52; Ta -1.17 1.76 -2.37; B -1.49 -2.09 -2.09; Ta -2.93 0.46 1.49; B -1.20 3.09 -0.31; B -3.00 0.65 -1.46; B 0.90 1.43 3.03"}, "at_the_top": {"neighbours": {"B": {"count": 7, "shortest_Å": 2.07, "mean_Å": 2.39}, "Ta": {"count": 4, "shortest_Å": 2.61, "mean_Å": 2.96}}, "charge_e": 0.79, "volume_Å³": 14.5, "moment_μB": 0.0, "atoms_near": "B -0.58 -0.71 1.85; B -0.46 -1.73 -1.35; B -1.82 1.09 -0.98; B 1.65 1.46 -0.84; B -1.79 -0.55 -1.54; B 1.88 1.47 0.87; Ta 0.14 0.66 -2.52; B 2.14 0.04 -1.71; Ta -2.62 -0.67 0.81; B -1.34 0.70 2.41; B 0.68 -1.65 2.49; Ta 1.06 0.72 2.88; B 2.84 0.20 1.48; Ta -0.90 -2.92 1.10; B -0.68 2.36 2.16; B 0.73 2.85 -1.46; B 2.25 -1.26 2.09; B 0.49 -3.19 -0.87; B 1.04 2.70 1.71; B 3.23 -1.31 0.62; B -2.13 0.72 -2.76"}, "moving_most_across_the_top": "the guest", "at_the_end": {"neighbours": {"B": {"count": 11, "shortest_Å": 2.25, "mean_Å": 2.44}, "Ta": {"count": 6, "shortest_Å": 2.96, "mean_Å": 3.14}}, "charge_e": 0.94, "volume_Å³": 13.5, "moment_μB": 0.0}, "jump_Å": 2.86, "neighbours_left_behind": 11, "other_atoms_that_moved_over_1_Å": [], "band": [[0.0, 0.0], [0.4, 0.33], [1.0, 1.61], [1.6, 2.01], [2.1, 1.83], [2.5, 0.97], [2.8, 0.16], [2.9, 0.03]], "moved_with_spin": false, "rise_in_the_cell's_pressure_from_start_to_top_GPa": 0.6, "estimated_change_at_a_relaxed_volume_eV": {"barrier": 0.01}}}, {"hop": 4, "cell": 3, "between_sites_of": "Ta", "barrier_eV": {"r²SCAN": 1.38, "PBEsol": 1.34, "RPBE": 1.3}, "end_over_start_eV": {"r²SCAN": -0.57, "PBEsol": -0.61, "RPBE": -0.53}, "substitution_energy_eV": {"r²SCAN": 0.4, "PBEsol": 0.3, "RPBE": 0.29}, "binding_to_the_vacancy_eV": {"r²SCAN": -0.22, "PBEsol": -0.19, "RPBE": -0.22}, "activation_over_the_host's_own_atom_eV": {"r²SCAN": 0.52, "PBEsol": 0.56, "RPBE": 0.5}, "barrier_of_the_host's_own_atom_eV": {"r²SCAN": 1.09, "PBEsol": 0.97, "RPBE": 1.02}, "vacancy's_formation_energy_with_no_guest_eV": {"r²SCAN": 2.67, "PBEsol": 2.96, "RPBE": 2.54}, "log10_of_the_hop's_rate_per_s": {"100 °C": {"r²SCAN": -5.8, "PBEsol": -5.2, "RPBE": -4.6, "spread": 1.2}, "400 °C": {"r²SCAN": 2.8, "PBEsol": 3.1, "RPBE": 3.4, "spread": 0.6}}, "in_r²SCAN": {"with_no_vacancy": {"distance_from_the_site_Å": 0.0, "neighbours": {"B": {"count": 9, "shortest_Å": 2.19, "mean_Å": 2.29}, "Ta": {"count": 7, "shortest_Å": 2.85, "mean_Å": 3.18}}, "charge_e": 0.9, "volume_Å³": 12.4, "moment_μB": 0.0}, "at_the_start": {"neighbours": {"B": {"count": 9, "shortest_Å": 2.2, "mean_Å": 2.31}, "Ta": {"count": 6, "shortest_Å": 3.08, "mean_Å": 3.25}}, "charge_e": 0.96, "volume_Å³": 13.3, "moment_μB": 0.0, "atoms_near": "B -1.20 0.57 1.75; B 2.11 -0.44 -0.60; B -0.66 -1.56 -1.47; B 0.36 1.25 1.89; B -1.82 0.84 -1.14; B -1.44 -1.82 -0.05; B -0.58 1.93 -1.25; B 1.03 -1.00 -1.91; B -1.66 -1.02 1.40; Ta 1.02 -2.86 -0.51; Ta -0.66 0.41 -3.04; Ta 2.62 0.02 1.76; Ta -1.87 2.48 0.67; B 1.37 -2.35 1.75; Ta -0.08 -0.92 3.18; B 3.24 1.11 -0.38; B 1.90 2.22 1.92; B 0.41 2.49 -2.47; B -3.37 1.00 -0.56"}, "at_the_top": {"neighbours": {"B": {"count": 8, "shortest_Å": 2.19, "mean_Å": 2.41}, "Ta": {"count": 5, "shortest_Å": 2.91, "mean_Å": 3.19}}, "charge_e": 0.93, "volume_Å³": 14.1, "moment_μB": 0.0, "atoms_near": "B -0.54 -0.17 2.12; B -1.70 0.86 -1.15; B 1.32 -1.74 -0.43; B 2.33 -0.25 -0.18; B 0.87 0.90 2.10; B -0.40 1.24 -2.14; B 0.08 -2.13 -1.60; B -2.52 -0.52 -0.75; B -1.58 -2.17 -0.97; B -2.05 -0.77 1.83; Ta 1.57 -0.32 -2.43; B 0.87 2.43 1.37; Ta 1.71 -1.36 2.03; B 2.39 1.53 -1.08; Ta -2.82 1.27 0.91; Ta -1.50 -0.73 -2.85; B -0.52 3.30 1.12; B 2.96 -1.95 0.12; Ta 3.01 1.53 1.12"}, "moving_most_across_the_top": "the guest", "at_the_end": {"neighbours": {"B": {"count": 8, "shortest_Å": 2.26, "mean_Å": 2.35}, "Ta": {"count": 7, "shortest_Å": 2.99, "mean_Å": 3.15}}, "charge_e": 0.85, "volume_Å³": 13.5, "moment_μB": 0.0}, "jump_Å": 2.74, "neighbours_left_behind": 10, "other_atoms_that_moved_over_1_Å": [], "band": [[0.0, 0.0], [0.1, 0.01], [0.5, 0.77], [1.0, 0.88], [1.6, 1.42], [2.1, 0.68], [2.5, -0.12], [2.7, -0.46]], "moved_with_spin": false, "rise_in_the_cell's_pressure_from_start_to_top_GPa": -0.45, "estimated_change_at_a_relaxed_volume_eV": {"barrier": -0.03}}}], "run_times": ["r²SCAN relaxations and elastic bands in our DFT code, for a hop into a vacancy, 4 runs (119 atoms): 23 to 34 s each on one H200.", "searches for lower electronic states, and single points in r²SCAN, PBEsol and RPBE, in our DFT code, 11 runs (119 to 120 atoms): 27 to 104 s each on one H200.", "a search for paths on the learned potential PET-MAD-S 1.6, 4 runs (119 atoms): 479 to 1,236 s each on 4 vCPUs (AMD EPYC, Intel Xeon).", "r²SCAN relaxations and elastic bands in our DFT code, for a hop into a vacancy, 4 runs (119 atoms): 311 to 502 s each on 16 vCPUs (AMD EPYC).", "r²SCAN relaxations in our DFT code, of a guest on the host's site, 4 runs (120 atoms): 119 to 147 s each on 8 vCPUs (AMD EPYC).", "searches for lower electronic states, and single points in r²SCAN, PBEsol and RPBE, in our DFT code, 4 runs (120 atoms): 676 to 933 s each on 16 vCPUs (AMD EPYC).", "r²SCAN relaxation of an element's crystal in our DFT code, 2 runs (1 atoms): 9 to 11 s each on 8 vCPUs (AMD EPYC).", "PBEsol relaxation of an element's crystal in our DFT code, 2 runs (1 atoms): 7 to 8 s each on 8 vCPUs (AMD EPYC).", "RPBE relaxation of an element's crystal in our DFT code, 2 runs (1 atoms): 6 to 9 s each on 8 vCPUs (AMD EPYC)."]}